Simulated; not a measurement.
{"formula": "YbCd6", "space_group": "I23", "property": "the elastic constants, and the bulk, shear and Young's moduli, in a hybrid", "method": {"name": "small strains in a hybrid, starting from the crystal as relaxed in r²SCANh", "program": "dft", "run_in": "r²SCANh", "in_general": "The crystal is strained slightly along each independent direction, in the hybrid that relaxed it and its own magnetic order. Each cell's atoms are relaxed on a coarse k-mesh, and r²SCAN's change of stress on a fine one corrects for that, except in a magnetic or correlated insulator, or where a strain nearly closes r²SCAN's gap. The moduli are Hill's means at 0 K. The DFT code relaxes the crystal and each strained cell's atoms, and gives the stresses. Our own scripts combine them and fit the constants.", "caveats": ["In the real crystal, the Cd₄ tetrahedron at the centre of each cluster takes several orientations at random. Here they all have the same idealised one, with corners on the threefold axes."]}, "structure": {"cell": {"a": 15.62}, "sites": [["Yb", "24f", -0.0019, 0.1877, 0.3003], ["Cd", "24f", -0.0002, 0.2391, 0.0929], ["Cd", "8c", 0.4341, 0.4341, 0.4341], ["Cd", "24f", 0.1998, 0.1173, 0.34], ["Cd", "8c", 0.1574, 0.1574, 0.1574], ["Cd", "24f", -0.0014, 0.4045, 0.3436], ["Cd", "12d", 0.4075, 0, 0], ["Cd", "8c", 0.8288, 0.8288, 0.8288], ["Cd", "24f", 0.7996, 0.8835, 0.6547], ["Cd", "12e", 0.1866, 0, 0.5]], "relaxed_in": "r²SCANh", "starting_structure": "one of 1971 from the Crystallography Open Database, in which we moved one misplaced Cd site"}, "values": {"bulk_modulus_in_GPa": null, "shear_modulus_in_GPa": null, "Young's_modulus_in_GPa": null}, "notes_on_the_results": {"notes": ["There are no elastic constants in r²SCANh. The strained cells are first relaxed in r²SCAN, from r²SCANh's structure. There a strain of about 2% moves atoms by up to 0.77 Å, too far for the stresses to be taken as linear in it. So in that functional, and at that lattice, the crystal is very soft along that motion, or unstable. Atoms of the site Cd2 move furthest, one of them roughly along [110], under the strain ε₃ = −2%, ε₆ = +3%."]}, "run_times": {"this_calculation": ["r²SCAN relaxation in a fixed cell for the elastic constants (84 atoms, 4×4×4 k-mesh, 4 steps): 67 min on 16 vCPUs (Intel Xeon).", "r²SCAN relaxation in a fixed cell for the elastic constants, 2 runs (84 atoms, 4×4×4 k-mesh): 4.0 h (10 steps) and 7.8 h (12 steps) on 32 vCPUs (AMD EPYC).", "Together these used 396 vCPU-hours."]}}